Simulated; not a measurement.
{"formula": "Ba2Cu3AgAs4", "space_group": "P-4m2", "property": "plasma frequency and Fermi velocity", "method": {"name": "r²SCAN", "program": "The DFT code and BoltzTraP2 26.3.1", "known_error": "In our tests on 28 metals, its plasma frequencies missed the measured ones by 13% in the median and were mostly too high, most of all in the magnets Fe and FeSn, at 1.7 and 2.6 times the measured."}, "notes": ["BoltzTraP2 interpolated the bands from 1650 irreducible k-points. The sums over the Fermi surface are at 300 K, without spin–orbit coupling. The plasma frequency is Drude's, unscreened. All electrons are taken to have one mean free path λ, which isn't calculated. Correlations that make electrons heavier are left out."], "values": {"plasma_frequency_eV": 4.14, "rms_fermi_velocity_1e5_m_per_s": 5.9, "resistivity_times_mean_free_path_1e-16_ohm_m2": 18.6, "lowest_plasma_frequency_eV": 2.14, "highest_plasma_frequency_eV": 4.83, "resistivity_times_mean_free_path_along_best_axis_1e-16_ohm_m2": 13.8, "resistivity_times_mean_free_path_along_worst_axis_1e-16_ohm_m2": 59.2}, "structure": {"cell": {"a": 4.498, "c": 10.256}, "sites": [["Ba", "2g", 0, 0.5, 0.2513], ["Cu", "1a", 0, 0, 0], ["Cu", "2g", 0, 0.5, 0.6128], ["Ag", "1b", 0.5, 0.5, 0], ["As", "1c", 0.5, 0.5, 0.5], ["As", "1d", 0, 0, 0.5], ["As", "2g", 0, 0.5, 0.8614]], "relaxed_in": "r²SCAN", "starting_structure": "a calculated one from the Alexandria database"}, "ground_state": {"method": "r²SCAN", "program": "dft", "energy_above_hull_meV_per_atom": 31, "magnetic_order": "none"}, "notes_on_the_results": {"notes": ["The plasma frequency is 4.83 eV in the ab plane and 2.14 along c, with a root mean square of 4.14. On their own k-mesh, these sums have 0.39 states per eV and atom at the Fermi level.", "The resistivity times λ is 13.8 × 10⁻¹⁶ Ω m² in the ab plane and 59.2 along c, with a harmonic mean of 18.6."]}, "run_times": {"this_property": ["r²SCAN single point with band energies (10 atoms, 216 k-points, bands at 50 k-points): 28 s on 4 vCPUs (AMD EPYC).", "r²SCAN single point with band energies, 9 runs (10 atoms, 216 k-points): from 16 s (bands at 105 k-points) to 60 s (bands at 654 k-points) on 16 vCPUs (AMD EPYC), summing to 5.4 min.", "BoltzTraP2, band interpolation and Boltzmann transport, 5 runs (10 atoms, 6 bands): from 8 s (105 irreducible k-points) to 39 s (1,650 irreducible k-points) on 4 vCPUs (Intel Xeon), summing to 80 s.", "Together these used 94 vCPU-minutes."]}}